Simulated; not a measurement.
{"formula": "TiBrCl", "space_group": "Pmn2_1", "property": "relaxed structure and formation energy", "method": {"name": "r²SCAN+U+rVV10 (U = 1.4 eV on Ti)", "program": "dft", "known_error": "On oxides and halides with a U in our tests, it missed measured formation enthalpies by 0.03 eV per atom and volumes by 2% on average. Its competing phases and elements may have used any of our builds. Put on one zero, their energies agreed within 0.13 meV per atom in nine of ten, but about one magnetic run in fifty ended in another state."}, "notes": ["The hull is built from a list of measured and predicted phases of these elements, in the same method. Most of those were relaxed by a learned potential and then loosely by DFT, which in a few left the potential's cell as it was.", "The energies of the metals with a U, and of O₂, F₂ and Cl₂, each have a shift that is fitted to measured formation enthalpies.", "A label such as Ti1 counts that element's sites, in the structure's order.", "The formation energy is relative to Ti's fitted energy, solid Br₂ and Cl₂'s fitted energy.", "Its gap is called direct or indirect in the zone of the magnetic cell, which is twice as large as the crystal's primitive cell and folds its bands.", "In our tests on five chlorides and bromides, the gap in r²SCAN with a U was up to 1.5 eV too narrow.", "r²SCAN+U+rVV10 can choose the wrong magnetic order, or give one to a crystal that really has none."], "caution": "Some of these results are doubtful; see the notes after them.", "structure": {"cell": {"a": 3.793, "b": 6.575, "c": 12.294}, "sites": [["Ti", "2a", 0, -0.0985, -0.0014], ["Ti", "2a", 0, 0.5981, 0.5], ["Br", "2a", 0, 0.2663, 0.3709], ["Br", "2a", 0, 0.9332, 0.6269], ["Cl", "2a", 0, 0.2345, 0.89], ["Cl", "2a", 0, 0.5715, 0.1092]], "relaxed_in": "r²SCAN+U+rVV10 (U = 1.4 eV on Ti)", "before_relaxation": {"source": "a calculated one from the Open Quantum Materials Database", "space_group": "Pmn2_1", "cell": {"a": 3.332, "b": 6.028, "c": 13.842}, "sites": [["Ti", "2a", 0, 0.005, 0], ["Ti", "2a", 0, 0.6107, 0.4963], ["Br", "2a", 0, 0.2186, 0.3896], ["Br", "2a", 0, 0.8916, 0.6367], ["Cl", "2a", 0, 0.2832, 0.8725], ["Cl", "2a", 0, 0.6106, 0.091]]}}, "values": {"formation_energy_eV_per_atom": -1.667, "energy_above_hull_meV_per_atom": 6, "band_gap_eV": 2.11, "gap_is_direct": false, "least_direct_gap_eV": 2.19, "density_g_per_cm3": 3.54, "volume_Å3_per_atom": 25.55, "magnetic_order": "antiferromagnetic", "kind_of_order_is_decided_in_this_method": true, "net_moment_μB_per_formula_unit": 0.0, "dimensions_of_bonding": 2, "is_polar": true, "nearest_neighbours_Å": {"Ti–Cl": 2.56, "Ti–Br": 2.7}, "neighbours": {"Ti1": "2 Cl at 2.56 Å and 4 Br at 2.70 Å [TiCl₂Br₄ octahedron]", "Ti2": "4 Cl at 2.58 Å and 2 Br at 2.70 Å [TiCl₄Br₂ octahedron, angles 85 to 95°]", "Br1": "3 Ti at 2.70 Å", "Br2": "3 Ti at 2.70 Å", "Cl1": "3 Ti (1 at 2.56 and 2 at 2.58 Å)", "Cl2": "3 Ti (1 at 2.56 and 2 at 2.58 Å)"}, "shortest_distances_of_other_pairs_Å": {"Ti–Ti": 3.79}, "lowest_mixture_of_other_formulas": [{"formula": "TiBr2", "space_group": "P-3m1", "share_of_atoms": 0.5, "formation_energy_eV_per_atom": -1.465, "structure_is_from": "the Materials Project"}, {"formula": "TiCl2", "space_group": "P-3m1", "share_of_atoms": 0.5, "formation_energy_eV_per_atom": -1.881, "structure_is_from": "the Materials Project"}], "energy_above_that_mixture_meV_per_atom": 6}, "notes_on_the_results": {"notes": ["DFT reaches this structure both by itself and after a learned potential has taken the relaxation's first steps. No distortion of lower symmetry was looked for, except any that an order of spins or orbitals brings, so the crystal may be unstable against one.", "The crystal's relaxation moved far from the starting structure.", "Through its 4 Br and 2 Cl, Ti1 shares edges with 6 Ti. Through its 2 Br and 4 Cl, Ti2 shares edges with 6 Ti.", "The strongest bonds, judged by their lengths, form layers, and the shortest contact between those is Br–Br at 3.78 Å.", "Occupations of the d shells' natural orbitals, out of 1 for each spin, with U = 1.4 eV on Ti: Ti1, majority 0.98, 0.97, 0.15, 0.14, 0.05 and minority 0.13 × 2, 0.05, 0.04, 0.03; Ti2, majority 0.98 × 2, 0.14 × 2, 0.05 and minority 0.13, 0.12, 0.04 × 2, 0.03.", "The electrons with a U may settle in several states, and this is the lowest that a search found in this cell."]}, "run_times": {"relaxation_and_ground_state": ["The learned potential PET-MAD, first guess at the structure, which DFT may not use (12 atoms): 11 s on 4 vCPUs (AMD EPYC).", "r²SCAN+U+rVV10 single point, 19 runs (spin-polarised): from 97 s (12 atoms, 30 k-points, light settings) to 7.3 min (12 atoms, 36 k-points) on 4 vCPUs (Intel Xeon), summing to 52 min.", "r²SCAN+U+rVV10 single point, 9 runs (24 atoms, spin-polarised): from 32 s (18 k-points, light settings) to 7.5 min (60 k-points) on 16 vCPUs, summing to 15 min.", "r²SCAN+U+rVV10 search for the lowest filling of the orbitals, 3 runs (spin-polarised, light settings): from 2.2 min (24 atoms, 9 k-points) to 9.4 min (12 atoms, 18 k-points) on 4 vCPUs (Intel Xeon), summing to 15 min.", "r²SCAN+U+rVV10 single point, 3 runs (12 atoms): from 25 s (30 k-points, light settings) to 68 s (36 k-points, spin-polarised) on 4 vCPUs (Intel Xeon), summing to 2.0 min.", "r²SCAN+U+rVV10 single point, 9 runs (spin-polarised, light settings): from 10 s (12 atoms, 100 k-points) to 57 s (24 atoms, 75 k-points) on 16 vCPUs, summing to 2.9 min.", "r²SCAN+U+rVV10 relaxation, 9 runs (spin-polarised): from 32 s (12 atoms, 36 k-points, 7 steps) to 5.1 min (12 atoms, 120 k-points, 14 steps) on 16 vCPUs (Intel Xeon), summing to 22 min.", "r²SCAN+U+rVV10 relaxation, 5 runs (spin-polarised): from 91 s (12 atoms, 30 k-points, 4 steps) to 4.9 min (24 atoms, 60 k-points, 2 steps) on 16 vCPUs (Intel Xeon), summing to 15 min.", "r²SCAN+U+rVV10 single point with band energies, 2 runs (24 atoms, 60 k-points, spin-polarised): 30 s (bands at 24 k-points) and 67 s (bands at 35 k-points) on 16 vCPUs (Intel Xeon).", "Together these used 20 vCPU-hours."]}}